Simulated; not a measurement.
{"formula": "ZnCO3", "space_group": "R-3c", "property": "the elastic constants, and the bulk, shear and Young's moduli", "method": {"name": "small strains, starting from the crystal as relaxed in PBEsol", "program": "our DFT code", "run_in": "PBEsol", "as_run": ["Our DFT code strained the relaxed crystal, in PBEsol."], "by_quantity": ["bulk modulus: PBEsol, Hill's mean"], "in_general": "The cell is strained slightly along each independent direction, its atoms are relaxed, and the elastic constants are read from the stresses, in the ground state's own method and magnetic order. The moduli are Hill's means for a dense polycrystal at 0 K. They say how a perfect crystal gives at first, and nothing of when it yields or breaks. Our DFT code, VASP or ABINIT gives the forces and stresses, and our own scripts fit the constants to them. Outside our DFT code they also relax the atoms, and they correct VASP's stress for its cutoff."}, "notes": ["Our DFT code strained the relaxed crystal, in PBEsol."], "values": {"bulk_modulus_in_GPa": 131, "shear_modulus_in_GPa": 55, "Young's_modulus_in_GPa": 144}, "structure": {"cell": {"a": 4.655, "c": 14.885}, "sites": [["Zn", "6b", 0, 0, 0], ["C", "6a", 0, 0, 0.25], ["O", "18e", 0.2769, 0, 0.25]], "relaxed_in": "PBEsol", "starting_structure": "a measured one from the Crystallography Open Database"}, "notes_on_the_results": {"notes": ["Elastic constants in GPa (atoms relaxed under strains of about 1%, x along a and y in the plane of a and b): C₁₁ = 257, C₁₂ = 117, C₁₃ = 81.6, C₃₃ = 156, C₄₄ = 42.6, C₁₄ = 7.6.", "A polycrystal, by Hill's mean: bulk modulus 131 GPa, shear modulus 54.7 GPa, Young's modulus 144 GPa, Poisson's ratio 0.32."]}, "run_times": {"this_calculation": ["Our DFT code, PBEsol relaxation in a fixed cell for the elastic constants, 4 runs (10 atoms, 200 k-points): from 11 s (4 steps) to 14 s (5 steps) on 4 vCPUs (AMD EPYC), summing to 50 s."]}}